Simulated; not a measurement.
{"film": "amorphous In–Ga–Zn oxide (In:Ga:Zn = 10:1:1)", "defect": "one added H", "method": "Plane-wave PAW DFT in VASP 6.6.1, with the potentials In_d, Ga_d_GW, Zn, O and H, at 450 eV, in a periodic amorphous cell of about 72 metal atoms, made self-consistent at the one k-point (¼, ¼, ¼). Each run begins with a rough one in PBEsol, which in a charged cell gives a BRMIX warning, as it starts from neutral atoms. Every run is a single point at a structure that r²SCAN relaxed in our DFT code, in a cell that a learned potential had quenched. A defect's structure is a minimum from a search about one site. It needn't be the lowest there, nor its charge the stable one. The cell has one defect for about 100 O, and a uniform background cancels any charge. Its O are matched to the perfect film's by the least movement, which also names any vacant site, and a distance from the defect is from the nearest of that site and its H. r²SCAN and LAK are meta-GGAs, and HSE06 is a screened hybrid. A shift is a core electron's binding energy, as XPS sees it, less its element's mean in the perfect cell. An initial-state shift has no hole, and is that of the depth of r²SCAN's 1s level, for the metals too. A shift with the hole comes from the cost in total energy of taking an electron from one atom's O 1s, In 3d, Ga 2p or Zn 2p shell and out of the cell, while the valence electrons relax, without spin, and the atoms and the other core electrons are held. That cost less the 1s level's depth is set against its mean over eight O, or two atoms of that metal, drawn at random from the perfect cell, and the difference is added to the initial-state shift. A defect's cell is aligned with the perfect one on the levels of the half of the atoms that lie furthest from the defect. The atoms described are any hydroxyl's O, the nearest metal to any H on metal and, where electrons are trapped, the nearby metal or pair of metals whose spheres gain most s electrons in r²SCAN. Beside an H, those must also match the metals that hold the electrons in our DFT code. If that leaves no O or no metal, the most changed one is added, which is that within 4 Å whose 1s level the defect moves most, up or down. In, Ga and Zn count as bonded to O within 2.65, 2.35 and 2.5 Å, and to H within 2.45, 2.2 and 2.25, and H to O within 1.3.", "film's_making": "The film is modelled by 7 cubic, periodic and stoichiometric cells of 177 atoms, with no surface and no hydrogen of their own. A learned potential cooled each from a melt, at 30 K/ps from 1,900 to 700 K, at no pressure. Most compositions were cooled more slowly, but those like this one then tend to crystallise. 1 more of this film's cells was dropped for beginning to crystallise. r²SCAN relaxed the cells to zero pressure, though a cube keeps a shear stress of about 1 GPa, and aged them: it put a vacancy (neutral, and +2) or a proton at each O, or a hydride beside each metal atom, relaxed, undid that and relaxed again, and kept any form that was over 0.04 eV lower with no O–O or metal–metal bond. A wider search can still find lower ones. A sputtered or ALD film isn't made so, and its structure may differ.", "known_errors": "An initial-state shift can have the wrong sign beside a defect: in our first 450 or so defects, r²SCAN's hole added 0.4 to 1.0 eV at a hydroxyl, and took 0.3 to 1.0 eV from a metal with trapped electrons, 0.2 ± 0.1 from a hydride's metal and 0.1 ± 0.2 from an O beside a vacancy. Beside a charged defect that was alone, with no free carriers, the shifts would be roughly 0.2 eV higher for each positive charge and lower for each negative one, which can be 100% of them, and that isn't added. The few drawn atoms leave the zero of the shifts with a hole unsure by about 0.04 eV, or 8% of a shift of 0.5 eV. In five defects' cells, a cutoff of 600 eV or four k-points moved r²SCAN's shifts by at most 0.01 eV, or 2% of their mean size. Between gases, such shifts were within about 5% of those of PySCF with all electrons, though each metal had only two or three gases. No larger cell was tried, and no second code has repeated a film.", "lab_check": "Against hydroxyls' measured O 1s shifts in eight crystalline hydroxides and oxyhydroxides, r²SCAN's were 14% (0.16 eV) off on average, mostly too small, which passes our bar of 25%. LAK's and HSE06's were 12% off. In amorphous InGaZnO₄, ZnGa₂O₄ and ZnAl₂O₄, seven separations of O 1s from a metal's line, less the same in that metal's own oxide, were 92% (0.23 eV) off in r²SCAN, which misses that bar, though the sources themselves scatter by 0.1 to 0.3 eV. The shifts of metal–metal bonds in GaSe and InSe had the right sign and were 33% too small, but are too few for a test. No shift at a vacancy or a hydride was checked.", "series": "XPS shifts: added H atoms in amorphous In–Ga–Zn oxide (In:Ga:Zn = 10:1:1)", "cell": {"name": "cell 5, site 167", "atoms_with_no_defect": "In60 Ga6 Zn6 O105", "side_Å": 13.35, "film's_density_g/cm³": 6.57}, "charge": "−1", "hydrogen_is": "a hydroxyl", "atoms_within_4_Å_of_the_defect_or_described_below,_by_their_numbers_in_this_cell,_xyz_in_Å": "H 177: 0.00 0.00 0.00; O 106: 0.86 -0.13 0.47; O 121: -1.31 1.14 -0.17; In 11: 0.16 2.03 1.09; Zn 69: 1.73 -1.04 -1.29; O 167: 0.02 -0.89 -2.26; In 24: 0.22 -1.54 1.93; In 6: -1.19 0.86 -2.23; In 7: -1.54 -2.33 -0.79; O 123: -1.69 -0.88 2.23; In 9: -2.88 -0.01 0.69; O 145: 0.25 -3.12 0.49; O 102: 1.75 2.69 -0.13; O 87: 3.16 0.21 -1.29; O 93: 0.56 2.28 -2.64; Zn 70: 2.38 1.89 -1.86; O 174: -1.35 2.46 2.43; O 94: 1.47 -0.73 3.35", "about_this_form": ["A wider search in r²SCAN has since found a lower form at this site and charge.", "In r²SCAN this form's highest filled level lies over the conduction edge or within 0.3 eV of it, so in a larger cell the band may take its electrons.", "Its H is bonded as at charge +1, and metals nearby trap the two further electrons. Except in Ga-rich films with no In, such forms nearly always lie over their site's form at +1 in HSE06, even with the Fermi level at the conduction edge.", "The film doesn't go back once this defect is undone, so its changes include a lasting rearrangement."], "atoms": [{"line": "O 1s of atom 106", "is": "a hydroxyl's O", "neighbours_(and_how_many_O_each_metal_has)": "In at 2.12 Å (5 O), Zn at 2.17 Å (4 O), In at 2.35 Å (6 O); H at 0.987 Å", "from_the_defect_Å": 0.99, "in_the_perfect_film": "Zn at 1.99 Å (4 O), In at 2.03 Å (5 O), In at 2.08 Å (5 O)", "moved_from_there_Å": 0.41, "initial-state_shift_in_r²SCAN_eV": 0.87, "of_which_the_change_from_the_perfect_film_eV": 1.12, "shift_with_the_hole_eV": {"r²SCAN": 1.46, "LAK": 1.55, "HSE06": 1.41}}, {"line": "In 3d of atom 7", "is": "a metal with a share of the trapped electrons", "neighbours": "O at 2.17, 2.21, 2.34, 2.51 and 2.58 Å; nearest metal In at 3.06 Å", "from_the_defect_Å": 2.91, "in_the_perfect_film": "O at 1.97, 2.08, 2.09, 2.24 and 2.37 Å; nearest metal In at 3.15 Å", "moved_from_there_Å": 0.36, "s_electrons_gained_in_r²SCAN": 0.15, "initial-state_shift_in_r²SCAN_eV": 0.35, "of_which_the_change_from_the_perfect_film_eV": 0.17, "shift_with_the_hole_eV": {"r²SCAN": -0.62, "LAK": -0.62, "HSE06": -0.75}}], "other_atoms_within_4_Å": {"columns": "the atom (and its neighbours), its distance from the defect in Å, its initial-state shift in r²SCAN, and the change in that from the perfect film, in eV", "rows": ["O 121 (In3) 1.74 -0.06 0.21", "In 11 (6 O, was 5 O) 2.31 0.31 0.32", "Zn 69 (4 O) 2.40 0.19 0.26", "O 167 (In3Zn) 2.43 0.27 -0.18", "In 24 (5 O) 2.47 0.08 0.16", "In 6 (5 O) 2.67 0.18 0.10", "O 123 (In3) 2.93 -0.07 -0.13", "In 9 (5 O, was 6 O) 2.96 0.02 0.46", "O 145 (In3Zn) 3.17 0.24 -0.26", "O 102 (In3Zn) 3.21 0.05 -0.08", "O 87 (InZn3) 3.42 -0.05 0.06", "O 93 (In3Zn) 3.53 0.22 -0.01", "Zn 70 (4 O) 3.56 0.30 -0.03", "O 174 (In3) 3.71 -0.33 -0.18", "O 94 (In3) 3.73 -0.13 0.04"]}, "initial-state_shifts_in_r²SCAN_of_the_cell's_104_O_other_than_a_hydroxyl's": {"mean_change_from_the_perfect_film_of_the_9_within_4_Å_eV": -0.06, "greatest_eV": {"here": 0.77, "at_the_same_sites_in_the_perfect_film": 0.67}, "number_over_+0.8_eV": {"here": 0, "at_the_same_sites_in_the_perfect_film": 0}}, "rough_addition_to_the_shifts_beside_the_defect_if_it_were_alone,_with_no_background_or_free_carriers,_as_a_point_charge_in_the_film's_calculated_static_permittivity_eV": -0.17, "mean_seconds_for_one_hole_on_16_vCPUs,_with_the_last_two_starting_from_r²SCAN's_orbitals": {"the start in PBEsol": 283, "r²SCAN": 458, "LAK": 638, "HSE06": 2930}, "run_times": ["r²SCAN ground state, with core levels and field gradients, in VASP, 2 runs (177 to 178 atoms): 794 to 831 s each on 16 vCPUs (AMD EPYC).", "single points with a core hole in r²SCAN, then LAK, then HSE06, in VASP, 2 runs (178 atoms): 3,266 to 5,354 s each on 16 vCPUs (AMD EPYC, Intel Xeon).", "LAK ground state, with core levels and field gradients, in VASP (178 atoms): 867 s on 16 vCPUs (AMD EPYC).", "HSE06 ground state, with core levels and field gradients, in VASP (178 atoms): 4,030 s on 16 vCPUs (AMD EPYC)."]}